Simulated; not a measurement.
{"formula": "PdZrF6", "space_group": "R-3", "property": "surface energy and band edges", "of": {"face": "(1 0 -1 1)", "termination": "half a plane of Pd, with F at 0.60 Å beneath it as cut"}, "method": {"name": "r²SCAN on a slab", "program": "dft", "known_error": "Magnets with a gap are untested, and on ten faces of other crystals ionisation energies were on average 0.8 eV too low in r²SCAN and 0.4 eV off in HSE06, and up to 1.7 and 1.1 too low."}, "notes": ["The slab was started in the crystal's magnetic order, and no other was tried at the face.", "The band edges are the crystal's own, and leave out the face's states in the gap.", "The moments are sizes, for each element's outermost atoms, however deep those lie. Each is within a sphere whose radius is about 0.4 of its atom's shortest bond, so a change in that bond at the face changes the value by that alone.", "The cut leaves half of one plane on each side, and a face that ends in a whole plane can have very different values.", "The cut breaks 10.8 Pd–F (2.17 Å) bonds per nm², for the two new faces together.", "The slab's atoms weren't shaken in DFT, so any distortion that orders the orbitals at the face may have been missed. In our tests with a U on six faces whose ions have a choice of orbitals, shaking lowered two surface energies, by 12 and 23%.", "The slab is bare and stoichiometric. A learned potential (PET-OMat) chose its cut and starting positions, from which r²SCAN relaxed it, with its middle held. A reconstruction may have been missed.", "The remaining notes are on the crystal's structure and ground state.", "r²SCAN can choose the wrong magnetic order, or give one to a crystal that really has none."], "caution": "Some of these results are doubtful; see the notes after them.", "structure": {"cell": {"a": 5.379, "c": 14.744}, "sites": [["Pd", "3a", 0, 0, 0], ["Zr", "3b", 0, 0, 0.5], ["F", "18f", 0.0121, 0.3808, 0.2461]], "relaxed_in": "r²SCAN", "starting_structure": "a calculated one from the Materials Project", "slab": {"atoms": 96, "thickness_A": 26.7, "surface_cell": {"a": 5.81, "b": 9.57, "gamma": 85.0}}}, "values": {"surface_energy_J_per_m2": 0.45, "ionisation_energy_eV": 8.33, "electron_affinity_eV": 5.78, "gap_at_face_eV": 2.02, "filled_surface_states_above_valence_top_eV": 0.32, "empty_surface_states_below_conduction_bottom_eV": 0.21, "tensile_surface_stress_averaged_over_directions_N_per_m": 0.0, "outer_atoms_move_out_from_slab_middle_A": {"Pd": -1.05}, "moment_within_spheres_of_topmost_atoms_μB": {"Pd": 0.0}, "their_moment_within_spheres_in_the_crystal_μB": {"Pd": 1.47}}, "ground_state": {"method": "r²SCAN", "program": "dft", "energy_above_hull_meV_per_atom": 40, "magnetic_order": "antiferromagnetic"}, "notes_on_the_results": {"notes": ["Relaxing forms new Pd–F bonds of 1.97 Å in place of severed ones.", "It moves F atoms by up to 1.6 Å, so the values are of a face that has rearranged, and may no longer end as it was cut.", "A calculation of the band edges in HSE06 failed.", "The remaining notes are on the crystal's structure and ground state.", "Without a U, the gap in r²SCAN of a compound with moments on an open d shell can be several times too narrow."]}, "run_times": {"this_property": ["The learned potential PET-OMat, first guess at the structure, which DFT may not use (16 atoms): 13 s on 4 vCPUs (AMD EPYC).", "The learned potential PET-OMat, screening and relaxations of candidate slabs, 4 runs: from 77 s (at most 96 atoms, 1 face) to 11 min (at most 96 atoms, 13 faces) on 16 vCPUs, summing to 18 min.", "r²SCAN relaxation in a fixed cell, 6 runs (6 k-points, spin-polarised, cell with vacuum): from 45 s (48 atoms, 6 steps) to 1.9 min (96 atoms, 5 steps) on 16 vCPUs (AMD EPYC), summing to 8.2 min.", "r²SCAN single point, 12 runs (spin-polarised): from 9 s (16 atoms, 60 k-points) to 2.6 min (80 atoms, 12 k-points, cell with vacuum) on 16 vCPUs (AMD EPYC), summing to 11 min.", "r²SCAN single point with band energies, 3 runs (bands at 22 k-points, spin-polarised, cell with vacuum): from 2.9 min (80 atoms, 8 k-points) to 4.9 min (80 atoms, 12 k-points) on 16 vCPUs (AMD EPYC), summing to 12 min.", "r²SCAN single point with band energies (16 atoms, 32 k-points, bands at 1 k-point, spin-polarised): 16 s on 4 vCPUs (AMD EPYC).", "HSE06 single point with band energies (16 atoms, 32 k-points, bands at 3 k-points, spin-polarised): 48 s on 16 vCPUs (AMD EPYC).", "HSE06 single point, 2 runs (48 atoms, 6 k-points, spin-polarised, cell with vacuum): 42 to 50 min each on 16 vCPUs (AMD EPYC).", "HSE06 single point, unfinished (64 atoms, 6 k-points, spin-polarised, cell with vacuum): 5.0 h on 16 vCPUs (AMD EPYC).", "Together these used 118 vCPU-hours.", "These runs were for 3 cuts of its faces together."]}}